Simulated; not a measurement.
{"formula": "GdI4", "space_group": "C2/m", "property": "Bader charges", "method": {"name": "r²SCAN+rVV10, with Bader's analysis of the density", "program": "our DFT code", "known_error": "In our tests on over 100 crystals, our DFT code's and VASP's mean charges of an element differed by 0.01 e in the median, and by about 0.3 e at most, in perchlorates, where our DFT code's match a calculation with all the electrons."}, "notes": ["Sites are numbered by element in the order of the structure's list, and are given only where an element's atoms differ by 0.05 e or more.", "A Bader charge is not an oxidation state: in a salt it's usually smaller, and in an alloy it also counts how the atoms share the space.", "Our own script averages the atoms' charges, and gives any maximum of the density on a bond between two like atoms of a non-metal or metalloid to those atoms.", "The values leave out spin–orbit coupling.", "The remaining notes are on the crystal's structure and ground state.", "The gap of a halide in r²SCAN+rVV10 is typically 25 to 35% too narrow, by our tests.", "With spin–orbit coupling a gap in r²SCAN+rVV10 is usually too narrow, so it needn't be nearer the real one than the gap without.", "r²SCAN+rVV10 can choose the wrong magnetic order, or give one to a crystal that really has none."], "caution": "The crystal's structure or ground state is in some doubt; see the notes after the results.", "values": {"mean_charges_e": {"Gd": 1.87, "I": -0.47}, "charges_of_unlike_sites_e": {"I1": -0.63, "I2": 0.0, "I3": -0.62}, "mean_basin_volumes_Å3": {"Gd": 18.2, "I": 50.9}}, "structure": {"cell": {"a": 7.617, "b": 13.097, "c": 10.395, "beta": 101.83}, "sites": [["Gd", "4g", 0, 0.1684, 0], ["I", "4i", 0.107, 0, 0.8274], ["I", "4i", 0.3309, 0, 0.5174], ["I", "8j", 0.126, 0.327, 0.8248]], "relaxed_in": "r²SCAN+rVV10", "starting_structure": "a calculated one from the Open Quantum Materials Database"}, "ground_state": {"method": "r²SCAN+rVV10", "program": "our DFT code", "energy_above_hull_meV_per_atom": 71, "magnetic_order": "antiferromagnetic"}, "notes_on_the_results": {"notes": ["The basins leave out 13% of the cell, where the density is under 0.001 electrons per bohr³.", "The remaining notes are on the crystal's structure and ground state.", "The crystal's relaxation moved far from the starting structure."]}, "run_times": {"this_property": ["Our DFT code, r²SCAN+rVV10 single point with Bader charges (10 atoms, 81 k-points, spin-polarised): 2.5 min on 16 vCPUs (Intel Xeon)."]}}